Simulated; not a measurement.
{"formula": "RhCu5Zn2", "space_group": "Pbam", "property": "orbital make-up of the electronic states", "method": {"name": "r²SCAN, with Löwdin's projections of the states", "program": "our DFT code", "known_error": "In our tests on 61 crystals, our DFT code and VASP agreed within 0.05 eV on a centre and 1 point on a share nine times in ten, but another choice of orbitals often changes a share by 10 to 60% of itself, and typically moves a centre by 0.1 eV, or by 0.3 for an early metal's d and 0.7 for a metal's p."}, "notes": ["Our DFT code projects the states on free atoms' orbitals, made orthogonal by Löwdin's method, and our own script averages over energy, so counts and shares are approximate.", "A shell's centre is the mean energy of the middle 80% of its filled states, over all its element's atoms, and its marks are the means around their 10% and 90% points. Its count includes its share of the bonds, so a formally empty shell has one too.", "In our tests against measurement (in arXiv:1505.05245 and arXiv:2007.11150), r²SCAN put the d states of Zn and Cd 1.6 to 3.2 eV too high.", "Energies are from the Fermi level, and states are counted down to −12 eV, or −17 for Zn 3d. A shell may have gaps between its marks, so its centre is a mean and needn't be a level. Weight in a distant band can pull a mark far out, and the centre too.", "Densities of states are of both spins, and are converged to about 5%, except beside narrow peaks and in dips. Those at the Fermi level are averaged over about 0.1 eV, so beside a steep edge they take in its tail."], "caution": "Some of these results are doubtful; see the notes after them.", "values": {"filled_shells": {"Rh 4d": {"electrons_per_atom": 8.8, "centre_eV": -2.31, "lower_mark_eV": -4.9, "upper_mark_eV": -0.8}, "Cu 3d": {"electrons_per_atom": 9.8, "centre_eV": -3.11, "lower_mark_eV": -4.4, "upper_mark_eV": -1.9}, "Zn 3d": {"electrons_per_atom": 10.0, "centre_eV": -7.5, "lower_mark_eV": -7.7, "upper_mark_eV": -6.7}}, "states_at_the_fermi_level_per_eV_per_atom": 0.3, "mean_states_per_eV_per_atom_in_ranges_from_the_fermi_level": {"−1.5 to 0 eV": 0.6, "−0.3 to 0 eV": 0.27, "0 to 0.3 eV": 0.3, "0 to 1.5 eV": 0.28}, "shares_at_the_fermi_level_percent": {"Rh 4d": 21, "Cu 3d": 20, "Zn 3d": 1, "the rest": 58}, "states_at_the_fermi_level_per_eV_per_atom_of_its_element": {"Rh 4d": 0.49, "Cu 3d": 0.096, "Zn 3d": 0.008}}, "structure": {"cell": {"a": 5.2, "b": 10.349, "c": 3.631}, "sites": [["Rh", "2a", 0, 0, 0], ["Cu", "2c", 0, 0.5, 0], ["Cu", "4g", 0.0149, 0.2545, 0], ["Cu", "4h", 0.2378, 0.629, 0.5], ["Zn", "4h", 0.2393, 0.876, 0.5]], "relaxed_in": "r²SCAN", "starting_structure": "a calculated one from the Alexandria database"}, "ground_state": {"method": "r²SCAN", "program": "our DFT code", "energy_above_hull_meV_per_atom": 44, "magnetic_order": "none"}, "notes_on_the_results": {"notes": ["Within 1.5 eV of the Fermi level the density of states, per eV and atom and averaged over about 0.1 eV, is highest (1.27) at the lower end of that range. Within 1.5 eV of the Fermi level it is lowest (0.24) at +0.95 eV.", "The rest of the states lies in shells that aren't named, such as most elements' outer s, or in no orbital, as between the atoms. At the Fermi level it is so large that the named shells are a poor description. Most metals' empty p shells aren't projected on, so their neighbours' counts and shares take in part of that weight."]}, "run_times": {"this_property": ["Our DFT code, r²SCAN single point with density of states (16 atoms, 280 k-points, 1,638-point k-mesh for the density of states): 83 s on 16 vCPUs (Intel Xeon)."]}}